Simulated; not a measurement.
{"formula": "Rb2IrO2F4", "space_group": "C2/m", "property": "band gap", "method": {"name": "HSE06, without phonons or spin–orbit coupling", "program": "The DFT code (and the DFT code for the ground state's spin–orbit coupling)", "known_error": "We have no test on such magnets, and in our tests on 44 magnetic insulators of 3d metals HSE06 missed the measured gap by 0.7 eV on average."}, "notes": ["Whether the gap is direct is judged in the zone of the magnetic cell, which is twice as large as the crystal's primitive cell and folds its bands.", "Spin–orbit coupling, which is left out, may change this gap.", "An atomic sphere holds only a third to three quarters of a 4d or 5d ion's spin.", "The remaining notes are on the crystal's structure and ground state.", "The magnetic orders were compared without spin–orbit coupling, which is strong on Ir, and can change which is lowest.", "r²SCAN can choose the wrong magnetic order, or give one to a crystal that really has none."], "structure": {"cell": {"a": 10.215, "b": 6.038, "c": 4.788, "beta": 91.13}, "sites": [["Rb", "4i", 0.3347, 0, 0.7028], ["Ir", "2a", 0, 0, 0], ["O", "4i", 0.1397, 0, 0.2281], ["F", "8j", 0.0813, 0.2385, 0.7852]], "relaxed_in": "r²SCAN", "starting_structure": "a calculated one from the Alexandria database"}, "values": {"band_gap_eV": 1.82, "gap_type": "indirect", "least_direct_gap_eV": 1.87, "band_gap_with_spin_orbit_eV": null, "sizes_of_the_largest_moments_within_atomic_spheres_μB": {"Ir": 0.31, "O": 0.22}}, "ground_state": {"method": "r²SCAN", "program": "The DFT code, and the DFT code for spin–orbit coupling, in r²SCAN's locally collinear form", "energy_above_hull_meV_per_atom": 25, "band_gap_eV": 0.37, "band_gap_with_spin_orbit_eV": 0.58, "magnetic_order": "antiferromagnetic"}, "notes_on_the_results": {"notes": ["HSE06 with spin–orbit coupling isn't set up here for magnets. The change that the coupling makes in r²SCAN would leave a gap of 2.03 eV, but what it does to this partly filled shell there needn't hold in HSE06.", "The remaining notes are on the crystal's structure and ground state.", "Spin–orbit coupling takes the ground state's largest spin moment from 0.30 to 0.16 μB.", "The two runs' gaps are 0.59 eV with the coupling and 0.39 eV without it, and the gap that is given adds that change to the ground state's own. The spins' common axis was held where it started, and another may be lower in energy.", "With spin–orbit coupling, Ir's spin density can point many ways within each atom, and r²SCAN has no unique form for that. The run with it takes the locally collinear form, which follows the spin's direction at each point. The gap and Ir's spin can depend strongly on that choice, and on the code. The projected form, which is the DFT code's default and takes only the spin along one axis, tends to give narrower gaps, and the multicollinear form wider ones. None is known to be the most accurate."]}, "run_times": {"this_property": ["HSE06 single point with band energies (18 atoms, 36 k-points, bands at 7 k-points, spin-polarised): 70 s on 16 vCPUs (Intel Xeon)."]}}